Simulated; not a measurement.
{"formula": "Ca(SCN)2", "space_group": "C2/c", "property": "band gap under pressure", "method": {"name": "r²SCAN, from cells of slightly less and more volume with the shape and atoms relaxed, at 0 K", "program": "dft", "known_error": "In our tests of r²SCAN on nine mostly stiff crystals without moments, the gap's dE/d ln V was on average 1.0 eV from the measured one and its dE/dP 7 meV per GPa, though a soft crystal's error per GPa can be many times that."}, "notes": ["The remaining notes are on the crystal's structure and ground state.", "The gap in r²SCAN is typically 20 to 30% too narrow, by our tests."], "caution": "Some of these results are doubtful; see the notes after them.", "structure": {"cell": {"a": 9.754, "b": 6.404, "c": 7.761, "beta": 90.29}, "sites": [["Ca", "4e", 0, 0.0883, 0.25], ["C", "8f", 0.1162, 0.3599, 0.8979], ["N", "8f", 0.0566, 0.2128, 0.95], ["S", "8f", 0.2006, 0.4426, 0.3233]], "relaxed_in": "r²SCAN", "starting_structure": "a measured one from the Crystallography Open Database"}, "values": {"gap_slope_with_pressure_meV_per_GPa": null, "gap_slope_with_log_volume_eV": null, "least_direct_gap_slope_with_log_volume_eV": 0.74, "hydrostatic_bulk_modulus_GPa": 30.0}, "ground_state": {"method": "r²SCAN", "program": "dft", "energy_above_hull_meV_per_atom": 193, "band_gap_eV": 3.82, "magnetic_order": "none"}, "notes_on_the_results": {"notes": ["With 2% less and more volume (steps of 0.02 in ln V), and the shape and atoms relaxed, the pressure changes by +0.64 and −0.56 GPa, which is a bulk modulus of 30.0 GPa. Each 1% of volume changes a by 0.58%, b by 0.18% and c by 0.24%, and the angles too.", "The r²SCAN gap changes by 0 meV when squeezed and by −10 meV when stretched. Those make no single slope, as the bottom of the conduction bands moves to another k-point when squeezed. The squeezed side alone gives a dE/d ln V of −0.02 eV and the stretched side −0.50, and neither counts as a result.", "The least direct gap changes by −15 meV when squeezed and by +15 meV when stretched, so its dE/d ln V is 0.74 eV and its dE/dP is −24.7 meV per GPa.", "A slope of under 1 eV in the volume is within the method's error, so even its sign is unsure."]}, "run_times": {"this_property": ["r²SCAN relaxation in a fixed cell, 9 runs (14 atoms, 160 k-points): from 8 s (1 step) to 14 s (5 steps) on 16 vCPUs (AMD EPYC), summing to 1.7 min.", "r²SCAN single point with band energies, 3 runs (14 atoms, 48 k-points): from 7 s (bands at 61 k-points) to 8 s (bands at 62 k-points) on 16 vCPUs (AMD EPYC), summing to 22 s.", "Together these used 33 vCPU-minutes."]}}